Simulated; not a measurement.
{"formula": "Ba2CdPuO6", "space_group": "P2_1/c", "property": "magnetic ground state among collinear orders", "method": {"name": "r²SCAN", "program": "dft", "known_error": "On compounds of Ce, Yb and the actinides in our tests, it told rightly whether a magnet has a net moment or is an antiferromagnet in 29 of 41, and gave moments to 30 of 43 that have no magnetic order."}, "notes": ["The moments are spins alone, and a site's is that within a sphere whose radius is about 0.4 of its atom's shortest bond.", "A label such as O1 counts that element's sites, in the structure's order.", "The values with spin–orbit coupling rest on a further run, with no atom moved and the spins started along c. All the others leave it out. A small change in an actinide's spin doesn't show that the coupling matters little.", "A partly filled 5f shell has several states in r²SCAN, and a calculation can end in one that is up to 0.1 eV per atom above the lowest, with another gap and another ranking of the magnetic orders.", "The moments on plutonium are the spins alone, without the orbital moment, which opposes the spin and is usually as large or larger. The real moments on plutonium, and their order, may be quite different, or they may vanish.", "r²SCAN puts the filled 5f levels of plutonium too high and the empty ones too low, so the real gap may be much wider than r²SCAN's, as it was by 1.5 to 2 eV in our tests of three dioxides."], "caution": "Some of these results are doubtful; see the notes after them.", "values": {"magnetic_order": "antiferromagnetic", "kind_of_order_is_decided_in_this_method": true, "net_moment_μB_per_formula_unit": 0.0, "site_moments_μB": {"Pu": [2.05, -2.05], "O1": [0.06, -0.06], "O2": [0.06, -0.06], "O3": [0.06, -0.06]}, "with_spin_orbit": {"sizes_of_spin_moments_μB": {"Pu": 0.05}}, "without_it_on_the_same_k_points": {"sizes_of_spin_moments_μB": {"Pu": 2.05}}, "list_of_orders": [{"order": "the ground state's order (spins opposed in 2/3 of the Pu–Pu pairs at 6.05 Å, half at 6.08 Å and all at 6.12 Å)", "energy_meV_per_magnetic_atom": -4.4}, {"order": "spins opposed in 2/3 of the Pu–Pu pairs at 6.05 Å, none at 6.08 Å and all at 6.12 Å", "energy_meV_per_magnetic_atom": -4.2}, {"order": "spins opposed in 2/3 of the Pu–Pu pairs at 6.05 Å, all at 6.08 Å and none at 6.12 Å", "energy_meV_per_magnetic_atom": -4.0}, {"order": "spins opposed in 2/3 of the Pu–Pu pairs at 6.05 Å, half at 6.08 Å and none at 6.12 Å", "energy_meV_per_magnetic_atom": -3.4}, {"order": "parallel spins", "energy_meV_per_magnetic_atom": 0}]}, "structure": {"cell": {"a": 6.116, "b": 6.041, "c": 10.481, "beta": 125.26}, "sites": [["Ba", "4e", 0.2521, 0.0118, 0.7497], ["Cd", "2a", 0, 0, 0], ["Pu", "2d", 0.5, 0, 0.5], ["O", "4e", 0.2019, 0.0065, 0.2635], ["O", "4e", 0.2781, 0.721, 0.0311], ["O", "4e", 0.3123, 0.2453, 0.0329]], "relaxed_in": "r²SCAN", "starting_structure": "a calculated one from the Alexandria database"}, "ground_state": {"method": "r²SCAN", "program": "dft", "energy_above_hull_meV_per_atom": 0}, "notes_on_the_results": {"notes": ["By their coarse meshes of k-points, the list's energies can be several meV off.", "Spins are opposed in 2/3 of the Pu–Pu pairs at 6.05 Å and in half at 6.08 Å. The spins form alternating (1 1 −1) layers, 4.3 Å apart. With its spins parallel, the net moment is 2.00 μB per formula unit, which counts the spin outside the spheres too.", "This is the lowest state found from nine collinear starts. The list's distances and energies, per Pu, are from rougher runs with fewer k-points, on the structure relaxed from parallel spins. With the full k-points, and relaxed only where that promised a gain, this state lies 4.4 meV per Pu below parallel spins. Relaxing this order promised next to no gain, so its structure is the one to which the parallel start relaxed. The list leaves out further states, from −3.3 up.", "The ground state's band edges weren't searched for again with spin–orbit coupling, so its gap with that may be too wide."]}}